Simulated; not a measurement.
{"formula": "BaZnF4", "space_group": "Cmc2_1", "property": "spontaneous polarisation and its reversal", "method": {"name": "r²SCAN, by the Berry phase along a path from a relaxed non-polar structure, at 0 K", "program": "The DFT code, with our own scripts for that structure, the path, the branch and the barrier", "known_error": "In our tests on 22 ferroelectric phases, the polarisation at 0 K was typically 28% from the one measured at finite temperature and usually too high, by half or more in all five with barriers under 5 meV per atom. At worst it was 6.6 times the measured one in SrBi₂Ta₂O₉ and 3.5 times in Sn₂P₂S₆, or 1.9 and 2.3 times other published values, which we took up only after seeing those misses. No measurement tests the barrier or the field."}, "notes": ["The polarisation is the change from the reference, a non-polar structure halfway to the reversed crystal, on the one branch that the Berry phase follows over 6 points of a path from there to the crystal, which are interpolated and not relaxed. It is the charge that this route carries, and one that moves other atoms, or turns whole molecules, can give another size or the opposite sign.", "The reference was relaxed with its symmetry held, and is given with its own axes, origin and order of sites.", "The reference is the top of the path. Another route could be easier.", "The ideal field comes from the path's steepest slope of the energy against the polarisation, with the whole crystal turning over at once. Real crystals switch at far lower fields, by moving the walls between domains, if they don't break down first.", "The remaining notes are on the crystal's structure and ground state.", "The gap of a halide in r²SCAN is typically 25 to 35% too narrow, by our tests."], "values": {"spontaneous_polarisation_μC_per_cm2": 10.2, "switching_barrier_upper_bound_meV_per_atom": 12.8, "polar_well_depth_upper_bound_meV_per_atom": 12.8, "ideal_switching_field_upper_bound_MV_per_cm": 20.9, "its_components_along_the_axes_μC_per_cm2": {"c": -10.2}, "quanta_between_branches_μC_per_cm2": {"c": 52.5}, "shifts_along_the_polarisation_Å": {"Ba": 0.24, "Zn": 0.02, "F1": -0.04, "F2": 0.29, "F3": 0.15, "F4": -0.41}, "reference_band_gap_eV": 5.22, "reference_energy_above_the_crystal_meV_per_atom": 12.8, "reference_structure": {"space_group": "Cmcm", "cell": {"a": 4.249, "b": 14.211, "c": 5.754}, "sites": [["Ba", "4c", 0, 0.3602, 0.25], ["Zn", "4c", 0, 0.096, 0.25], ["F", "4a", 0, 0, 0], ["F", "4c", 0, 0.5839, 0.25], ["F", "8f", 0, 0.1901, 0.0019]]}}, "measured": ["The measured spontaneous polarisation is 9.7 μC/cm², along c (quoted by Núñez Valdez et al., arXiv:1510.09181, 2015). In this crystal's measurements the axes have been renamed where needed, so that a, b and c should be those of about 4.20, 14.57 and 5.85 Å. The papers and the calculated cell may name them otherwise.", "Measured: spontaneous polarisation 9.7 μC/cm²."], "structure": {"cell": {"a": 4.212, "b": 14.5, "c": 5.822}, "sites": [["Ba", "4a", 0, 0.1464, 0], ["Zn", "4a", 0, 0.4121, 0.0375], ["F", "4a", 0, 0.0779, 0.5483], ["F", "4a", 0, 0.3012, 0.2396], ["F", "4a", 0, 0.3311, 0.7672], ["F", "4a", 0, 0.4718, 0.3612]], "relaxed_in": "r²SCAN", "starting_structure": "a measured one from the Crystallography Open Database"}, "ground_state": {"method": "r²SCAN", "program": "dft", "energy_above_hull_meV_per_atom": 2, "magnetic_order": "none"}, "notes_on_the_results": {"notes": ["The shifts of the crystal's sites run from the reference to the crystal, and are measured from the mean of the F atoms. The largest shift in any direction is 0.58 Å, of F.", "The path has a gap at every point that was calculated.", "Another reference, in space group Cmcm, lies 34.6 meV per atom above the crystal. Its unrelaxed path's barrier is 34.6 meV per atom. By that route the polarisation would be 16.0 μC/cm² along +c, since other atoms end in other places, and so more or less charge is carried across the crystal."]}, "run_times": {"this_property": ["The learned potential PET-OMat, screening of polarisation-switching paths (12 atoms, 2 paths): 10 s on 4 vCPUs (AMD EPYC).", "r²SCAN relaxation, 2 runs (12 atoms, 48 k-points): 54 s (9 steps) and 71 s (13 steps) on 4 vCPUs (Intel Xeon).", "r²SCAN single point, 2 runs (12 atoms, 216 k-points): 15 to 17 s each on 4 vCPUs (Intel Xeon).", "r²SCAN single point with band energies, 4 runs (12 atoms, 48 k-points): from 6 s (bands at 19 k-points) to 18 s (bands at 83 k-points) on 4 vCPUs (Intel Xeon), summing to 47 s.", "r²SCAN single point with Berry-phase polarisation, 12 runs (12 atoms, 180 k-points): 32 to 49 s each on 4 vCPUs (Intel Xeon), summing to 8.8 min.", "Together these used 49 vCPU-minutes."]}}